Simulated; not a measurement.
{"formula": "CeHf3O8", "space_group": "P-1", "property": "dielectric response", "method": {"name": "r²SCAN perturbation theory, at 0 K", "program": "dft", "known_error": "In our tests against measurements, in r²SCAN, electronic permittivities over 5, in transition metals' compounds, were typically 16% too high (12 crystals), and static ones from 20 to 40 were 16% off (20, mostly measured at room temperature)."}, "notes": ["The indices and the reflectance, at normal incidence, hold well below the gap and above the vibrations, and the polarisability is by Clausius and Mossotti's relation. A single permittivity is a mean over directions, and the single index and the reflectance follow from the mean electronic permittivity. The principal indices are listed lowest first, and the birefringence is their spread.", "Tensors have x along a and y in the plane of a and b, and a Born tensor is that of the atom at its site's listed position, with a row for each direction of the field. An element's sites are numbered in the structure's order.", "The listed frequencies are harmonic, at Γ and transverse, with each degenerate set given once. Stability away from Γ wasn't calculated.", "The values leave out spin–orbit coupling.", "The remaining notes are on the crystal's structure and ground state.", "The gap in r²SCAN is typically 20 to 30% too narrow, by our tests."], "structure": {"cell": {"a": 5.239, "b": 5.429, "c": 10.404, "alpha": 89.47, "beta": 88.98, "gamma": 82.34}, "sites": [["Ce", "2i", 0.2369, 0.2131, 0.2633], ["Hf", "2i", 0.2225, 0.7101, 0.4822], ["Hf", "2i", 0.2289, 0.2222, 0.7698], ["Hf", "2i", 0.2333, 0.7095, 0.9865], ["O", "2i", 0.0119, 0.4838, 0.1216], ["O", "2i", 0.0455, 0.9601, 0.1212], ["O", "2i", 0.0505, 0.465, 0.6238], ["O", "2i", 0.065, 0.9808, 0.6203], ["O", "2i", 0.4281, 0.9067, 0.8629], ["O", "2i", 0.4434, 0.8539, 0.3464], ["O", "2i", 0.4483, 0.3687, 0.4094], ["O", "2i", 0.4683, 0.3985, 0.8906]], "relaxed_in": "r²SCAN", "starting_structure": "an ordered model of a disordered alloy, made by putting other elements into a structure from the Materials Project or the Crystallography Open Database and relaxing it with the learned potential PET-OMat"}, "values": {"static_permittivity": 24.7, "electronic_permittivity": 5.1, "ionic_permittivity": 19.6, "refractive_index": 2.26, "principal_refractive_indices": [2.216, 2.273, 2.288], "birefringence": 0.071, "reflectance_below_the_gap": 0.149, "electronic_polarisability_Å3_per_formula_unit": 20.2, "static_permittivity_tensor": [[28.2, -1.3, 4.5], [-1.3, 20.8, 0.4], [4.5, 0.4, 25.2]], "electronic_permittivity_tensor": [[5.16, -0.08, 0.08], [-0.08, 5.0, 0.1], [0.08, 0.1, 5.15]], "born_charges_e": [{"site": "Ce", "mean": 5.49, "tensor": [[5.48, -0.13, 0.32], [-0.04, 5.47, 0.39], [0.33, 0.34, 5.52]]}, {"site": "Hf1", "mean": 5.28, "tensor": [[5.39, -0.15, -0.35], [0.05, 4.94, -0.33], [-0.17, -0.11, 5.52]]}, {"site": "Hf2", "mean": 5.28, "tensor": [[5.7, -0.27, 0.22], [-0.42, 5.16, 0.2], [0.27, 0.27, 4.97]]}, {"site": "Hf3", "mean": 5.33, "tensor": [[5.27, -0.06, -0.15], [-0.22, 4.89, -0.02], [-0.39, -0.17, 5.84]]}, {"site": "O1", "mean": -2.71, "tensor": [[-2.61, 0.03, -0.37], [0.08, -2.69, 0.28], [-0.39, 0.18, -2.83]]}, {"site": "O2", "mean": -2.68, "tensor": [[-2.58, -0.11, 0.17], [-0.07, -2.65, -0.69], [0.32, -0.59, -2.82]]}, {"site": "O3", "mean": -2.65, "tensor": [[-2.46, -0.12, -0.18], [0.07, -2.79, 0.36], [-0.24, 0.35, -2.72]]}, {"site": "O4", "mean": -2.59, "tensor": [[-2.43, 0, 0.35], [-0.11, -2.63, -0.35], [0.24, -0.41, -2.72]]}, {"site": "O5", "mean": -2.73, "tensor": [[-2.93, 0.3, 1.11], [0.22, -2.55, 0.74], [1.23, 0.75, -2.72]]}, {"site": "O6", "mean": -2.65, "tensor": [[-2.87, 0.25, 1.09], [0.23, -2.48, 0.84], [1.22, 0.61, -2.59]]}, {"site": "O7", "mean": -2.75, "tensor": [[-3.04, 0.06, -1.31], [0, -2.36, -0.86], [-1.37, -0.76, -2.85]]}, {"site": "O8", "mean": -2.61, "tensor": [[-2.92, 0.21, -0.92], [0.2, -2.31, -0.55], [-1.05, -0.46, -2.6]]}], "infrared_active_frequencies_cm-1": [70, 82, 94, 119, 148, 158, 172, 183, 204, 221, 234, 236, 251, 265, 269, 300, 303, 330, 344, 368, 393, 399, 434, 450, 481, 510, 524, 535, 566, 632, 677, 700, 722], "permittivity_that_each_adds": [0.18, 0.18, 3.17, 0.23, 1.06, 0.23, 0.25, 0.43, 0.13, 1.49, 0.22, 0.06, 0.7, 2.24, 0.19, 2.76, 1.01, 0.37, 1.41, 0.36, 1.55, 0.14, 0.54, 0.22, 0.1, 0.02, 0.03, 0.22, 0.05, 0.0, 0.05, 0.03, 0.0], "other_optical_frequencies_cm-1": [71, 86, 92, 114, 125, 130, 148, 151, 155, 178, 181, 221, 223, 252, 266, 284, 290, 304, 322, 336, 368, 388, 442, 462, 475, 487, 499, 528, 531, 547, 560, 593, 614, 675, 716, 733], "highest_polar_longitudinal_frequency_cm-1": 743}, "ground_state": {"method": "r²SCAN", "program": "dft", "energy_above_hull_meV_per_atom": 62, "magnetic_order": "none"}, "notes_on_the_results": {"notes": ["Of the 19.6 that the ions add to the mean permittivity, 3.17 comes from the vibration at 94 cm⁻¹ (kinetic energy 56% Hf, 34% O and 10% Ce), 2.76 from that at 300 cm⁻¹ (88% O) and 2.24 from that at 265 cm⁻¹ (72% O and 18% Hf). The lowest vibration that adds 0.1 or more is at 70 cm⁻¹ (62% Hf and 29% O), and adds 0.18. The polar vibrations' mean frequency, weighted by what each adds and taken over inverse squares, is 170 cm⁻¹.", "The lowest optical vibration's kinetic energy is 62% Hf and 29% O, and the highest one's 99% O.", "The structure's symmetry forbids piezoelectricity."]}, "run_times": {"this_property": ["r²SCAN DFPT Γ-point phonons, permittivity and Born charges with their ground state (24 atoms, 50 k-points, 72-point k-mesh for the field's response in a reduced basis): 28 min on 16 vCPUs (AMD EPYC)."]}}